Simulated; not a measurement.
{"formula": "BiMg2O2(PO4)", "space_group": "Cmcm", "property": "surface energy and band edges", "of": {"face": "(2 2 1)", "termination": "O, with O at 0.75 Å beneath it as cut"}, "method": {"name": "r²SCAN on a slab, with HSE06 for the band edges that are marked so", "program": "dft", "known_error": "In our tests on ten faces, ionisation energies were on average 0.4 eV off in HSE06 and 0.8 in r²SCAN, and up to 1.1 and 1.7 too low (MgO), and seven faces' affinities 0.3 and 0.4 eV off on average, and up to 0.9 and 1.2; the surface energy is untested."}, "notes": ["The band edges are the crystal's own, and leave out the face's states in the gap.", "The cut isn't flat, but goes round some atoms.", "The cut breaks 9.0 Mg–O (1.95 to 2.07 Å) and 2.3 Bi–O (2.21 Å) bonds per nm², for the two new faces together.", "The slab is bare and stoichiometric. A learned potential (PET-OMat) chose its cut and starting positions, from which r²SCAN relaxed it, with its middle held. A reconstruction may have been missed.", "The remaining notes are on the crystal's structure and ground state.", "With spin–orbit coupling a gap in r²SCAN is usually too narrow, so it needn't be nearer the real one than the gap without."], "structure": {"cell": {"a": 7.802, "b": 11.938, "c": 5.285}, "sites": [["Bi", "4c", 0, 0.0969, 0.25], ["Mg", "8g", 0.1954, 0.4037, 0.25], ["P", "4c", 0, 0.698, 0.25], ["O", "8e", 0.1712, 0, 0], ["O", "8f", 0, 0.3764, 0.5079], ["O", "8g", 0.1622, 0.7691, 0.25]], "relaxed_in": "r²SCAN", "starting_structure": "a calculated one from the Materials Project", "slab": {"atoms": 120, "thickness_A": 16.7, "surface_cell": {"a": 7.13, "b": 12.75, "gamma": 77.0}}}, "values": {"surface_energy_J_per_m2": 0.88, "ionisation_energy_eV": 7.26, "electron_affinity_eV": 2.96, "ionisation_energy_hse06_eV": 7.83, "electron_affinity_hse06_eV": 2.75, "gap_at_face_eV": 3.52, "filled_surface_states_above_valence_top_eV": 0.63, "empty_surface_states_below_conduction_bottom_eV": 0.15, "tensile_surface_stress_averaged_over_directions_N_per_m": 1.0, "outer_atoms_move_out_from_slab_middle_A": {"O": -0.45}}, "ground_state": {"method": "r²SCAN", "program": "dft", "energy_above_hull_meV_per_atom": 0, "magnetic_order": "none"}, "notes_on_the_results": {"notes": ["The values leave out spin–orbit coupling, which takes the crystal's gap from 4.30 to 3.84 eV, and can move both band edges.", "The remaining notes are on the crystal's structure and ground state.", "Without spin–orbit coupling, a wide gap in r²SCAN of an oxide of Bi is typically within about 10% of the measured edge of absorption."]}, "run_times": {"this_property": ["The learned potential PET-OMat, first guess at the structure, which DFT may not use (20 atoms): 12 s on 4 vCPUs (AMD EPYC).", "The learned potential PET-OMat, screening and relaxations of candidate slabs, 3 runs (at most 128 atoms): from 2.5 min (1 face) to 15 min (14 faces) on 16 vCPUs (AMD EPYC), summing to 22 min.", "r²SCAN relaxation in a fixed cell, 8 runs (cell with vacuum): from 76 s (40 atoms, 12 k-points, 6 steps) to 20 min (120 atoms, 6 k-points, 8 steps) on 16 vCPUs, summing to 38 min.", "r²SCAN single point, 7 runs (cell with vacuum): from 16 s (40 atoms, 12 k-points) to 2.0 min (120 atoms, 6 k-points) on 16 vCPUs, summing to 5.7 min.", "r²SCAN single point, 8 runs: from 8 s (20 atoms, 54 k-points) to 78 s (40 atoms, 6 k-points, cell with vacuum) on 4 vCPUs (AMD EPYC), summing to 5.3 min.", "r²SCAN single point with band energies, 4 runs (cell with vacuum): from 36 s (60 atoms, 12 k-points, bands at 22 k-points) to 4.3 min (120 atoms, 6 k-points, bands at 17 k-points) on 16 vCPUs (AMD EPYC), summing to 7.3 min.", "r²SCAN single point with band energies (20 atoms, 36 k-points, bands at 1 k-point): 5 s on 4 vCPUs (AMD EPYC).", "HSE06 single point with band energies (20 atoms, 36 k-points, bands at 3 k-points): 84 s on 16 vCPUs (AMD EPYC).", "HSE06 single point, 4 runs (cell with vacuum): from 2.3 min (40 atoms, 6 k-points) to 27 min (80 atoms, 2 k-points) on 16 vCPUs, summing to 39 min.", "Together these used 31 vCPU-hours.", "These runs were for 4 cuts of its faces together."]}}